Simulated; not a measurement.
{"formula": "K2Na2SeS", "space_group": "P4mm", "property": "refractive index and optical absorption", "method": {"name": "r²SCAN+rVV10 by independent particles, moved to HSE06's gap, without excitons, local fields, phonons or spin–orbit coupling", "program": "dft", "known_error": "In our tests on 54 crystals with direct gaps over 1.2 eV, it missed the refractive index measured below the gap by 3% on average, while Abbe numbers were about a quarter too high, and absorption near the edge was often only half the measured."}, "notes": ["The onsets share the error of HSE06's gap. In our tests on 150 semiconductors to which it gave 1 to 4 eV, HSE06 missed the measured gap by 0.3 eV on average, and was up to about 1 eV too narrow in ionic ones.", "The remaining notes are on the crystal's structure and ground state.", "The gap in r²SCAN+rVV10 is typically 20 to 30% too narrow, by our tests."], "caution": "Some of these results are doubtful; see the notes after them.", "structure": {"cell": {"a": 4.621, "c": 7.523}, "sites": [["K", "1a", 0, 0, 0], ["K", "1b", 0.5, 0.5, 0.2927], ["Na", "2c", 0.5, 0, 0.6589], ["Se", "1a", 0, 0, 0.4309], ["S", "1b", 0.5, 0.5, 0.8694]], "relaxed_in": "r²SCAN+rVV10", "starting_structure": "a calculated one from the Open Quantum Materials Database"}, "values": {"refractive_index_at_long_wavelengths": 1.88, "electronic_permittivity": 3.55, "refractive_index_at_589_nm": 1.96, "refractive_index_at_589_nm_by_polarisation": {"across c": 1.95, "along c": 1.99}, "birefringence_at_long_wavelengths": 0.028, "birefringence_at_589_nm": 0.032, "abbe_number": 15, "onset_of_direct_absorption_at_1_per_μm_eV": 3.3, "onset_above_band_gap_eV": 0.04, "onset_of_direct_absorption_at_10_per_μm_eV": 4.21, "direct_absorption_at_589_nm_per_μm": 0, "efficiency_of_an_ideal_solar_cell_0.5_μm_thick_by_direct_absorption_percent": 2.1}, "ground_state": {"method": "r²SCAN+rVV10", "program": "dft", "energy_above_hull_meV_per_atom": 14, "magnetic_order": "none"}, "notes_on_the_results": {"notes": ["Every transition is moved up by 0.42 eV, which makes the least direct gap 3.27 eV, as in HSE06. That is also its band gap, to within 0.02 eV.", "The transition across r²SCAN+rVV10's least direct gap, at Γ, is allowed: its Kane energy 2|p|²/m is 3.96 eV, as a mean over polarisations (5.9 across c and 0.00 along c). That is summed over the 2 transitions within about 0.03 eV of the lowest.", "Some polarisation reaches 1 per μm at 3.29 eV, and at 3.54 eV all of them do, a spread of 0.26 eV. By axis, it is first reached at 3.29 eV across c and 3.54 eV along c.", "Up to 10 eV, the mean ε₂, smoothed by 0.1 eV, has a peak of 7.7 at 5.8 eV.", "Spin–orbit coupling, which is left out, narrows the band gap by 0.10 eV, and may move the onsets by as much."]}, "run_times": {"this_property": ["HSE06 single point with band energies (6 atoms, 75 k-points, bands at 3 k-points): 9 s on 16 vCPUs (AMD EPYC).", "r²SCAN+rVV10 single point with independent-particle optics (6 atoms, 100 k-points, 50-point k-mesh for the optics, 59 bands, k·p interpolation between the k-points): 31 s on 4 vCPUs (Intel Xeon).", "r²SCAN+rVV10 single point with independent-particle optics (6 atoms, 100 k-points, 1 k-point for the optics, 14 empty bands): 18 s on 4 vCPUs (Intel Xeon).", "Together these used 5.7 vCPU-minutes."]}}